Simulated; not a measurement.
{"formula": "Mg3Rh5B2", "space_group": "P4/mbm", "property": "electric field gradients and quadrupole couplings", "method": {"name": "r²SCAN", "program": "dft", "known_error": "In our tests on 74 crystals, 83 quadrupole couplings of various elements lay typically 10% from the measured ones, and within 25% four times in five, though small ones can be far off."}, "notes": ["The gradients are for atoms at rest. Vzz is the tensor's principal value of largest size. A coupling is the size of eQVzz/h, for the isotope's tabulated quadrupole moment Q (Stone, IAEA, INDC(NDS)-0833, 2021). A site's number counts its element's sites in the structure's order."], "caution": "Some of these results are doubtful; see the notes after them.", "values": {"sites": {"Mg1": {"Vzz_1e21_V_per_m2": -0.61, "asymmetry": 0.0, "isotope": "25Mg", "quadrupole_coupling_size_MHz": 2.93, "highest_NQR_line_MHz": 0.88}, "Mg2": {"Vzz_1e21_V_per_m2": 0.38, "asymmetry": 0.94, "isotope": "25Mg", "quadrupole_coupling_size_MHz": 1.82, "highest_NQR_line_MHz": 0.487}, "Rh1": {"Vzz_1e21_V_per_m2": -5.81, "asymmetry": 0.38}, "Rh2": {"Vzz_1e21_V_per_m2": -0.88, "asymmetry": 0.42}, "B": {"Vzz_1e21_V_per_m2": 0.39, "asymmetry": 0.2, "Vzz_axis": "at right angles to c", "isotope": "11B", "quadrupole_coupling_size_MHz": 0.382, "highest_NQR_line_MHz": 0.192}}}, "structure": {"cell": {"a": 9.424, "c": 2.929}, "sites": [["Mg", "2a", 0, 0, 0], ["Mg", "4g", 0.1769, 0.6769, 0], ["Rh", "2c", 0, 0.5, 0.5], ["Rh", "8j", 0.0712, 0.2202, 0.5], ["B", "4g", 0.3744, 0.8744, 0]], "relaxed_in": "r²SCAN", "starting_structure": "a calculated one from the Materials Project"}, "ground_state": {"method": "r²SCAN", "program": "dft", "energy_above_hull_meV_per_atom": 0, "magnetic_order": "none"}, "notes_on_the_results": {"notes": ["By Löwdin's projections, B's p orbital along the axis of Vzz holds 0.87 electrons, and the two across it 0.86 each on average. These counts move charge from anions to cations, so they compare only between sites with like neighbours, and to about 0.03 electron. In our tests an imbalance of under 0.2 electron followed the gradient poorly.", "At Mg1, Mg2, Rh1 and Rh2, a coarser mesh of k-points may change the gradient by up to a quarter, or by 0.04 × 10²¹ V/m² where it is small.", "Where the asymmetry is near 1, Vzz's sign and axis say little."]}, "run_times": {"this_property": ["r²SCAN single point with electric field gradients, 2 runs (20 atoms): 14 s (352 k-points) and 16 s (700 k-points) on 16 vCPUs (AMD EPYC).", "r²SCAN single point (20 atoms, 352 k-points): 16 s on 16 vCPUs (AMD EPYC).", "Together these used 12 vCPU-minutes."]}}